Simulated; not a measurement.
{"series": "A free film of a compound in the phase tetragonal (P4₂/nmc) with (110) faces, 5 layers of cations thick, at its crystal's own lattice, bare", "what_changes": "the compound", "about": "These values are gathered from the members' own records, and the series may have further members that aren't given here. A pair of members is compared in the methods that have both. The methods disagree on it if two put it in opposite orders, each by more than any stated margin, and it's otherwise too close to tell if one is within that margin. Signs are counted likewise. A percentage is null where the mean size is within the margin. Agreement between methods doesn't show that they're right.", "quantities": [{"quantity": "the mean surface energy of its two faces, in J/m²", "methods_and_checks": ["Single points, in VASP unless another code is named, on r²SCAN+rVV10 structures that the learned potential PET-MAD searched, at 0 K with static nuclei. One-shot HSE06 is HSE06's energy and levels on r²SCAN+rVV10's orbitals, without self-consistency. r²SCAN+rVV10's bare surface energies, as means over Wulff shapes, against 17 measured on oxides, nearly all by calorimetry on powders: 28% off on average (our mark is 25%), and 7 are too large in size; the changes between them are 79% off (mark 50%), and 37 of 49 go the right way. This missed our marks. The measurements disagree too: monoclinic ZrO2 has 3.45 J/m² by its heat of solution (Radha et al., 2009), and 1.93 by that of adsorbing water (Drazin and Castro, 2015). r²SCAN+rVV10's shifts of the outer atoms, against 18 from diffraction on TiO2, Al2O3, MgO and ZnO: 64% off on average (our mark is 40%), and 12 are too large in size; 16 of 18 have the right sign. This missed our marks. A search with twice the effort, from another seed, found a lower form, by over 0.02 J/m², in 0 of 40 bare films that keep their phase. The largest gain was 0.00 J/m², or 0% of their mean surface energy. The records give the forms so found, but a film with no such start may have missed as much."], "members": [{"member": "HfO2", "note": "It keeps its phase only while its symmetry is held.", "r²SCAN+rVV10": 2.373, "r²SCAN": 2.089, "PBEsol": 2.006, "LDA": 2.332, "one-shot HSE06": 1.954, "HSE06": 1.95, "PBEsol in Quantum ESPRESSO": 2.017}, {"member": "ZrO2", "note": "It keeps its phase only while its symmetry is held.", "r²SCAN+rVV10": 2.219, "r²SCAN": 1.959, "PBEsol": 1.902, "LDA": 2.224, "one-shot HSE06": 1.87, "HSE06": 1.87}, {"member": "Hf0.5Zr0.5O2", "note": "It has left its phase, as it was cut."}], "agreement": {"margin": 0.02, "all methods": {"on_each_member's_sign": {"agree": 2, "disagree": 0}, "on_each_pair's_order": {"agree": 1, "disagree": 0}}, "r²SCAN against r²SCAN+rVV10": {"on_each_member's_sign": {"agree": 2, "disagree": 0}, "on_each_pair's_order": {"agree": 1, "disagree": 0}, "mean_difference": -0.272, "mean_absolute_difference_as_percent_of_the_mean_size": 11.8, "mean_absolute_difference_in_changes_between_members_as_percent_of_their_mean_size": 15.6}, "PBEsol against r²SCAN+rVV10": {"on_each_member's_sign": {"agree": 2, "disagree": 0}, "on_each_pair's_order": {"agree": 1, "disagree": 0}, "mean_difference": -0.342, "mean_absolute_difference_as_percent_of_the_mean_size": 14.9, "mean_absolute_difference_in_changes_between_members_as_percent_of_their_mean_size": 32.5}, "LDA against r²SCAN+rVV10": {"on_each_member's_sign": {"agree": 2, "disagree": 0}, "on_each_pair's_order": {"agree": 1, "disagree": 0}, "mean_difference": -0.018, "mean_absolute_difference_as_percent_of_the_mean_size": 1.0, "mean_absolute_difference_in_changes_between_members_as_percent_of_their_mean_size": 29.9}, "one-shot HSE06 against r²SCAN+rVV10": {"on_each_member's_sign": {"agree": 2, "disagree": 0}, "on_each_pair's_order": {"agree": 1, "disagree": 0}, "mean_difference": -0.384, "mean_absolute_difference_as_percent_of_the_mean_size": 16.7, "mean_absolute_difference_in_changes_between_members_as_percent_of_their_mean_size": 45.5}, "HSE06 against r²SCAN+rVV10": {"on_each_member's_sign": {"agree": 2, "disagree": 0}, "on_each_pair's_order": {"agree": 1, "disagree": 0}, "mean_difference": -0.386, "mean_absolute_difference_as_percent_of_the_mean_size": 16.8, "mean_absolute_difference_in_changes_between_members_as_percent_of_their_mean_size": 48.1}}}, {"quantity": "the film's energy over the compound's usual crystal, in meV per cation", "methods_and_checks": ["Single points, in VASP unless another code is named, on r²SCAN+rVV10 structures that the learned potential PET-MAD searched, at 0 K with static nuclei. One-shot HSE06 is HSE06's energy and levels on r²SCAN+rVV10's orbitals, without self-consistency. r²SCAN+rVV10's bare surface energies, as means over Wulff shapes, against 17 measured on oxides, nearly all by calorimetry on powders: 28% off on average (our mark is 25%), and 7 are too large in size; the changes between them are 79% off (mark 50%), and 37 of 49 go the right way. This missed our marks. The measurements disagree too: monoclinic ZrO2 has 3.45 J/m² by its heat of solution (Radha et al., 2009), and 1.93 by that of adsorbing water (Drazin and Castro, 2015). r²SCAN+rVV10's shifts of the outer atoms, against 18 from diffraction on TiO2, Al2O3, MgO and ZnO: 64% off on average (our mark is 40%), and 12 are too large in size; 16 of 18 have the right sign. This missed our marks. A search with twice the effort, from another seed, found a lower form, by over 0.02 J/m², in 0 of 40 bare films that keep their phase. The largest gain was 0.00 J/m², or 0% of their mean surface energy. The records give the forms so found, but a film with no such start may have missed as much."], "members": [{"member": "HfO2", "note": "It keeps its phase only while its symmetry is held.", "r²SCAN+rVV10": 897.9, "r²SCAN": 825.5, "PBEsol": 786.0, "LDA": 871.5, "one-shot HSE06": 789.6, "HSE06": 787.6}, {"member": "ZrO2", "note": "It keeps its phase only while its symmetry is held.", "r²SCAN+rVV10": 793.6, "r²SCAN": 726.6, "PBEsol": 706.6, "LDA": 789.1, "one-shot HSE06": 714.2, "HSE06": 712.9}, {"member": "Hf0.5Zr0.5O2", "note": "It has left its phase, as it was cut.", "r²SCAN+rVV10": 624.1, "r²SCAN": 543.0, "PBEsol": 525.1, "LDA": 613.4, "one-shot HSE06": 499.9, "HSE06": 499.2}], "agreement": {"margin": 3.0, "all methods": {"on_each_member's_sign": {"agree": 3, "disagree": 0}, "on_each_pair's_order": {"agree": 3, "disagree": 0}}, "r²SCAN against r²SCAN+rVV10": {"on_each_member's_sign": {"agree": 3, "disagree": 0}, "on_each_pair's_order": {"agree": 3, "disagree": 0}, "mean_difference": -73.5, "mean_absolute_difference_as_percent_of_the_mean_size": 9.5, "mean_absolute_difference_in_changes_between_members_as_percent_of_their_mean_size": 5.1}, "PBEsol against r²SCAN+rVV10": {"on_each_member's_sign": {"agree": 3, "disagree": 0}, "on_each_pair's_order": {"agree": 3, "disagree": 0}, "mean_difference": -99.3, "mean_absolute_difference_as_percent_of_the_mean_size": 12.9, "mean_absolute_difference_in_changes_between_members_as_percent_of_their_mean_size": 9.1}, "LDA against r²SCAN+rVV10": {"on_each_member's_sign": {"agree": 3, "disagree": 0}, "on_each_pair's_order": {"agree": 3, "disagree": 0}, "mean_difference": -13.9, "mean_absolute_difference_as_percent_of_the_mean_size": 1.8, "mean_absolute_difference_in_changes_between_members_as_percent_of_their_mean_size": 8.0}, "one-shot HSE06 against r²SCAN+rVV10": {"on_each_member's_sign": {"agree": 3, "disagree": 0}, "on_each_pair's_order": {"agree": 3, "disagree": 0}, "mean_difference": -104.0, "mean_absolute_difference_as_percent_of_the_mean_size": 13.5, "mean_absolute_difference_in_changes_between_members_as_percent_of_their_mean_size": 16.4}, "HSE06 against r²SCAN+rVV10": {"on_each_member's_sign": {"agree": 3, "disagree": 0}, "on_each_pair's_order": {"agree": 3, "disagree": 0}, "mean_difference": -105.0, "mean_absolute_difference_as_percent_of_the_mean_size": 13.6, "mean_absolute_difference_in_changes_between_members_as_percent_of_their_mean_size": 16.1}}}, {"quantity": "the film's gap, in eV", "methods_and_checks": ["Single points, in VASP unless another code is named, on r²SCAN+rVV10 structures that the learned potential PET-MAD searched, at 0 K with static nuclei. One-shot HSE06 is HSE06's energy and levels on r²SCAN+rVV10's orbitals, without self-consistency. The crystals' ionisation energies in HSE06, one-shot or self-consistent, against 9 from photoemission on oxides and GaN: 7% off on average (our mark is 10%), and 3 are too large in size; the changes between them are 71% off (mark 50%), and 24 of 27 go the right way. This missed our marks. A search with twice the effort, from another seed, found a lower form, by over 0.02 J/m², in 0 of 40 bare films that keep their phase. The largest gain was 0.00 J/m², or 0% of their mean surface energy. The records give the forms so found, but a film with no such start may have missed as much. One-shot gaps are wider than self-consistent ones by 10% in TiO2, 32% in CeO2, and within 5% of them in our other compounds that had both."], "members": [{"member": "HfO2", "note": "It keeps its phase only while its symmetry is held.", "r²SCAN+rVV10": 3.87, "one-shot HSE06": 5.14, "HSE06": 5.02}, {"member": "ZrO2", "note": "It keeps its phase only while its symmetry is held.", "r²SCAN+rVV10": 3.56, "one-shot HSE06": 4.78, "HSE06": 4.65}, {"member": "Hf0.5Zr0.5O2", "note": "It has left its phase, as it was cut.", "r²SCAN+rVV10": 4.05, "one-shot HSE06": 5.26, "HSE06": 5.15}], "agreement": {"margin": 0.05, "all methods": {"on_each_member's_sign": {"agree": 3, "disagree": 0}, "on_each_pair's_order": {"agree": 3, "disagree": 0}}, "one-shot HSE06 against r²SCAN+rVV10": {"on_each_member's_sign": {"agree": 3, "disagree": 0}, "on_each_pair's_order": {"agree": 3, "disagree": 0}, "mean_difference": 1.23, "mean_absolute_difference_as_percent_of_the_mean_size": 32.2, "mean_absolute_difference_in_changes_between_members_as_percent_of_their_mean_size": 12.2}, "HSE06 against r²SCAN+rVV10": {"on_each_member's_sign": {"agree": 3, "disagree": 0}, "on_each_pair's_order": {"agree": 3, "disagree": 0}, "mean_difference": 1.11, "mean_absolute_difference_as_percent_of_the_mean_size": 29.1, "mean_absolute_difference_in_changes_between_members_as_percent_of_their_mean_size": 12.2}}}, {"quantity": "the crystal's ionisation energy through the film's faces, as their mean, in eV", "methods_and_checks": ["Single points, in VASP unless another code is named, on r²SCAN+rVV10 structures that the learned potential PET-MAD searched, at 0 K with static nuclei. One-shot HSE06 is HSE06's energy and levels on r²SCAN+rVV10's orbitals, without self-consistency. The crystals' ionisation energies in HSE06, one-shot or self-consistent, against 9 from photoemission on oxides and GaN: 7% off on average (our mark is 10%), and 3 are too large in size; the changes between them are 71% off (mark 50%), and 24 of 27 go the right way. This missed our marks. A search with twice the effort, from another seed, found a lower form, by over 0.02 J/m², in 0 of 40 bare films that keep their phase. The largest gain was 0.00 J/m², or 0% of their mean surface energy. The records give the forms so found, but a film with no such start may have missed as much. One-shot gaps are wider than self-consistent ones by 10% in TiO2, 32% in CeO2, and within 5% of them in our other compounds that had both."], "members": [{"member": "HfO2", "note": "It keeps its phase only while its symmetry is held.", "r²SCAN+rVV10": 8.28, "one-shot HSE06": 8.99, "HSE06": 9.02}, {"member": "ZrO2", "note": "It keeps its phase only while its symmetry is held.", "r²SCAN+rVV10": 8.09, "one-shot HSE06": 8.81, "HSE06": 8.83}, {"member": "Hf0.5Zr0.5O2", "note": "It has left its phase, as it was cut."}], "agreement": {"margin": 0.05, "all methods": {"on_each_member's_sign": {"agree": 2, "disagree": 0}, "on_each_pair's_order": {"agree": 1, "disagree": 0}}, "one-shot HSE06 against r²SCAN+rVV10": {"on_each_member's_sign": {"agree": 2, "disagree": 0}, "on_each_pair's_order": {"agree": 1, "disagree": 0}, "mean_difference": 0.715, "mean_absolute_difference_as_percent_of_the_mean_size": 8.7, "mean_absolute_difference_in_changes_between_members_as_percent_of_their_mean_size": 5.3}, "HSE06 against r²SCAN+rVV10": {"on_each_member's_sign": {"agree": 2, "disagree": 0}, "on_each_pair's_order": {"agree": 1, "disagree": 0}, "mean_difference": 0.74, "mean_absolute_difference_as_percent_of_the_mean_size": 9.0, "mean_absolute_difference_in_changes_between_members_as_percent_of_their_mean_size": 0.0}}}, {"quantity": "the mean surface stress, in N/m", "methods_and_checks": ["Single points, in VASP unless another code is named, on r²SCAN+rVV10 structures that the learned potential PET-MAD searched, at 0 K with static nuclei. One-shot HSE06 is HSE06's energy and levels on r²SCAN+rVV10's orbitals, without self-consistency. It hasn't been checked against measurements. A search with twice the effort, from another seed, found a lower form, by over 0.02 J/m², in 0 of 40 bare films that keep their phase. The largest gain was 0.00 J/m², or 0% of their mean surface energy. The records give the forms so found, but a film with no such start may have missed as much."], "members": [{"member": "HfO2", "note": "It keeps its phase only while its symmetry is held.", "r²SCAN+rVV10": 4.98}, {"member": "ZrO2", "note": "It keeps its phase only while its symmetry is held.", "r²SCAN+rVV10": 4.64}, {"member": "Hf0.5Zr0.5O2", "note": "It has left its phase, as it was cut."}]}]}